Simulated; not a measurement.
{"subject": "Diffusion of one Al adatom at a B step (with a triangular microfacet) of Zr(0001)", "series": ["Adatoms at a B step (with a triangular microfacet) of Zr(0001), in which the adatom changes", "Al adatoms at a B step (with a triangular microfacet) of metals' close-packed faces, in which the substrate's metal changes"], "substrate": "The cell has Zr₁₀₈ and one adatom, in 9.55 × 22.64 Å at 90°, and is 26.2 Å high. It was cut from the hcp crystal (a = 3.185 Å in PBEsol, and r²SCAN+rVV10's c/a of 1.589), with close-packed rows along x, and its lowest 54 atoms are held. The slab is the vicinal (1 0 -1 8) face, whose straight steps have no kinks and lie only four or five rows apart. The clean slab was relaxed in each semilocal method, also from one random shake, which found nothing lower by over 0.02 eV. No other reconstruction was tried, whatever the real face does.", "method": {"PBEsol": "Plane-wave PAW in the DFT code, with a cutoff of 420 eV (the middle of a smooth one), 3 × 2 k-points shifted off Γ, Gaussian smearing of 0.15 eV extrapolated to zero, and a dipole correction. Sites and saddles were run without spin, unless a test of each found a lower magnetic state. Each site and saddle is converged to 0.03 eV/Å on DFT's own forces, and each saddle's DFT curvature along its path is negative or nearly zero, unless a doubt says otherwise. Forces had an SCF tolerance of 1e-6 eV an atom, which is looser than the default. Each energy had the default, and the program's search for lower electronic states. In a magnetic slab that search keeps the order of the slab's moments.", "r²SCAN+rVV10": "Converged in the same way at its own lattice constant (+1.5%), with a cutoff of 450 eV. Its points began at PBEsol's, and it had no search of its own for other sites or paths.", "RPBE": "Converged in the same way at its own lattice constant (+2.4%), with a cutoff of 420 eV. PBEsol's points didn't give its barriers, so it had a search of its own, from those paths.", "search": "The learned potential PET-MAD-S v1.6.0 and then PET-OMAD-S v1.0.0, corrected to this case's 50 PBEsol points, proposed the structures. From 22 unlike places it found 4 sites and traced 3 paths between sites, and 1 exchange with one surface atom, of which DFT followed the lowest if it came within about 0.6 eV of the hops. Every energy here is DFT's, but which sites a saddle joins, and the stability of each point in other directions, rest on that corrected potential.", "left_out": "The energies have no zero-point or thermal part, and no spin–orbit coupling. The cell is neutral, and the surface has no defects but those named."}, "known_errors": ["Against 5 measured barriers along steps, r²SCAN+rVV10's median error is 35% (0.27 eV), and against 10 measured Ehrlich–Schwoebel barriers it is 0.15 eV (120% of their mean size), with 0.68 eV the worst. PBEsol's are 39% and 136%, and RPBE's 30% and 98%. Always guessing the median measured value would err by 18% and 0.05 eV (44%), so both miss our marks. It was noticed afterwards that one measured descent probably counts from a trap at the step's brink. Counted so, r²SCAN+rVV10's median error falls to 0.10 eV (85%), which still misses. Real steps have kinks, at which descent can be easier. On flat faces, mostly of metals, r²SCAN+rVV10's barriers have a median error of 26% against 87 measurements, which misses our mark of 20%.", "Against 26 measured adsorption energies of metal atoms, nearly all on metals, r²SCAN+rVV10's median error is 26% (0.53 eV; always guessing the measured median gives 15%), and it binds too strongly in 21. That misses our mark of 10%.", "A harder search from other starts, begun on another potential, was made for 7 random cases of this sort (1 slower one had not ended, and may do worse). It changed none of 27 barriers by over 0.03 eV, and 1 more had a value in only one of the searches. Rearranged structures are only met by chance, and it met one over 0.1 eV below the usual search's lowest in none of those cases.", "In 4 random cases at steps, one more layer with a finer k-mesh and more vacuum changed barriers by a mean of 0.02 eV (4% of their mean size) and at most 0.05 eV, and adsorption energies by a mean of 0.01 eV (1% or less of their mean size) and at most 0.01 eV. It changed one case's Ehrlich–Schwoebel barriers by more, from +0.09 to -0.06 eV by a hop, and from -0.07 to -0.16 by exchange. Wider terraces weren't tried. "], "meanings": "An adsorption energy is from the clean slab and the free atom, and is negative where the atom binds. The terrace's hop runs along the step, between the first and second rows behind the edge's own. A barrier for descending counts from the lowest site at the brink, or from the terrace's if the brink has none. An Ehrlich–Schwoebel barrier is the descent's saddle less that of the terrace's hop. In an exchange the adatom takes the place of an atom of the edge, and pushes it out to the step's foot. Exchange on the terrace and along the foot isn't covered, though on some (100) faces it is the terrace's easier move.", "doubts": ["Some of these results are doubtful; see the notes after them."], "energies_eV": {"barrier for hopping on the terrace": {"r²SCAN+rVV10": 0.224}, "barrier for hopping along the step's foot": {"PBEsol": 0.235, "r²SCAN+rVV10": 0.374, "RPBE": 0.29}, "barrier for descending by a hop": {"PBEsol": 1.081, "r²SCAN+rVV10": 1.012, "RPBE": 0.963}, "Ehrlich–Schwoebel barrier, by a hop": {"PBEsol": 0.926, "r²SCAN+rVV10": 0.781, "RPBE": 0.769}, "barrier for descending by exchange": {"PBEsol": 0.044, "r²SCAN+rVV10": 0.025, "RPBE": 0.046}, "Ehrlich–Schwoebel barrier, by exchange": {"PBEsol": -0.111, "r²SCAN+rVV10": -0.206, "RPBE": -0.148}, "energy at the step's foot, from the terrace": {"PBEsol": -0.708, "r²SCAN+rVV10": -0.858, "RPBE": -0.697}, "adsorption energy at the step's foot": {"PBEsol": -4.462, "r²SCAN+rVV10": -4.51, "RPBE": -3.868}}, "agreement_between_methods": ["The barrier for hopping along the step's foot spans 0.139 eV among these 3 methods, or 46% of their mean size.", "The adsorption energy at the step's foot spans 0.642 eV among these 3 methods, or 15% of their mean size.", "Of descent by a hop and descent by exchange, descent by exchange is lower in PBEsol, r²SCAN+rVV10 and RPBE.", "They agree on the sign of each energy that more than one of them gives."], "rates_per_second": {"about": "At 25, 100, 250 and 400 °C, for crossing one copy of that saddle from the site that its barrier counts from, by transition-state theory with no tunnelling or recrossing. Every method takes PBEsol's prefactors, which treat the adatom alone, on a held slab, as a quantum harmonic oscillator. The prefactors haven't been checked against measurements, and an error of 0.1 eV in a barrier changes a rate 49-fold at 25 °C and 5.6-fold at 400 °C.", "hopping on the terrace": {"prefactor": "4.9e12, 4.8e12, 4.8e12, 4.8e12 (from vibrations of 4.1, 4.1 and 7.3 THz at the site, and 3.6 and 7.1 THz across the saddle)", "PBEsol": "6.3e8, 3.8e9, 2.9e10, 9.1e10", "r²SCAN+rVV10": "8.0e8, 4.6e9, 3.3e10, 1.0e11", "RPBE": "5.4e8, 3.3e9, 2.7e10, 8.5e10", "fastest_over_slowest": "1.5, 1.4, 1.2, 1.2"}, "hopping along the step's foot": {"prefactor": "4.1e12, 4.1e12, 4.0e12, 4.0e12 (from vibrations of 4.2, 6.5 and 6.8 THz at the site, and 6.3 and 7.3 THz across the saddle)", "PBEsol": "4.3e8, 2.7e9, 2.2e10, 7.0e10", "r²SCAN+rVV10": "1.9e6, 3.6e7, 1.0e9, 6.4e9", "RPBE": "5.1e7, 4.9e8, 6.5e9, 2.7e10", "fastest_over_slowest": "2.2e2, 75, 22, 11"}, "descending by a hop": {"prefactor": "3.3e12, 3.3e12, 3.2e12, 3.2e12 (from vibrations of 3.7, 4.2 and 7.4 THz at the site, and 5.9 and 6.1 THz across the saddle)", "PBEsol": "1.8e-6, 8.2e-3, 1.3e2, 2.6e4", "r²SCAN+rVV10": "2.6e-5, 7.0e-2, 5.8e2, 8.6e4", "RPBE": "1.7e-4, 3.2e-1, 1.7e3, 2.0e5", "fastest_over_slowest": "99, 39, 14, 7.6"}, "descending by exchange": {"prefactor": "4.9e12, 4.8e12, 4.8e12, 4.8e12 (assumed to be that for hopping on the terrace, so these rates may be tenfold off or more)", "note": "The barrier is under 3 kT from 25 °C in PBEsol, r²SCAN+rVV10 and RPBE. The motion is then no longer by separate hops, and the rate is only a scale.", "PBEsol": "8.8e11, 1.2e12, 1.8e12, 2.2e12", "r²SCAN+rVV10": "1.8e12, 2.2e12, 2.8e12, 3.1e12", "RPBE": "8.1e11, 1.2e12, 1.7e12, 2.2e12", "fastest_over_slowest": "2.3, 1.9, 1.6, 1.4"}}, "sites_and_saddles_in_PBEsol": {"terrace site": {"nearest_neighbours_A": "1 Zr at 2.79, 1 Zr at 2.80, 1 Zr at 2.81", "distance_beyond_the_edge's_row_A": -4.51, "height_over_the_edge's_row_A": 2.17, "most_displaced_atom_of_the_slab": "Zr, by 0.12 Å", "adatom's_Hirshfeld_moment_muB": 0.0, "change_in_the_work_function_eV": 0.01, "atoms_around_the_adatom_A": "Al 0.00 0.00 0.00; Zr -1.58 -0.52 -2.25; Zr 1.58 -0.52 -2.24; Zr 0.00 2.26 -1.66; Zr -3.18 2.19 -1.50; Zr 3.18 2.19 -1.50"}, "saddle on the terrace": {"nearest_neighbours_A": "1 Zr at 2.72, 2 Zr at 2.88", "distance_beyond_the_edge's_row_A": -3.99, "height_over_the_edge's_row_A": 2.15, "most_displaced_atom_of_the_slab": "Zr, by 0.23 Å", "adatom's_Hirshfeld_moment_muB": 0.0, "change_in_the_work_function_eV": 0.01, "adatom's_rough_share_of_the_motion_along_the_path": 0.65, "atoms_around_the_adatom_A": "Al 0.00 0.00 0.00; Zr 0.00 -1.03 -2.52; Zr -1.59 1.70 -1.69; Zr 1.59 1.71 -1.69; Zr -3.09 -1.05 -2.18; Zr 3.09 -1.04 -2.18"}, "site at the brink": {"energy_over_the_terrace_site_eV": 0.075, "nearest_neighbours_A": "1 Zr at 2.76, 1 Zr at 2.81, 1 Zr at 2.83", "distance_beyond_the_edge's_row_A": -1.56, "height_over_the_edge's_row_A": 2.17, "most_displaced_atom_of_the_slab": "Zr, by 0.14 Å", "adatom's_Hirshfeld_moment_muB": 0.0, "change_in_the_work_function_eV": 0.05, "atoms_around_the_adatom_A": "Al 0.00 0.00 0.00; Zr 0.03 2.14 -1.74; Zr -1.52 -0.55 -2.30; Zr 1.58 -0.55 -2.28; Zr -3.14 1.99 -1.68; Zr 3.21 2.00 -1.68"}, "saddle of the descent by a hop": {"energy_over_the_terrace_site_eV": 1.156, "nearest_neighbours_A": "1 Zr at 2.72, 1 Zr at 2.73", "distance_beyond_the_edge's_row_A": 0.73, "height_over_the_edge's_row_A": 1.46, "most_displaced_atom_of_the_slab": "Zr, by 0.49 Å", "adatom's_Hirshfeld_moment_muB": 0.0, "change_in_the_work_function_eV": 0.13, "adatom's_rough_share_of_the_motion_along_the_path": 0.89, "atoms_around_the_adatom_A": "Al 0.00 0.00 0.00; Zr -2.01 -0.54 -1.76; Zr 2.03 -0.52 -1.75; Zr 0.01 -2.80 -2.01; Zr 0.01 0.72 -3.49; Zr -1.59 3.51 -2.99; Zr 1.60 3.51 -2.99"}, "saddle of the descent by exchange": {"energy_over_the_terrace_site_eV": 0.119, "nearest_neighbours_A": "1 Zr at 2.70, 2 Zr at 2.83", "distance_beyond_the_edge's_row_A": -1.29, "height_over_the_edge's_row_A": 1.95, "most_displaced_atom_of_the_slab": "Zr, by 0.46 Å", "adatom's_Hirshfeld_moment_muB": 0.0, "change_in_the_work_function_eV": 0.06, "adatom's_rough_share_of_the_motion_along_the_path": 0.14, "atoms_around_the_adatom_A": "Al 0.00 0.00 0.00; Zr 0.00 2.16 -1.62; Zr -1.58 -0.99 -2.13; Zr 1.58 -0.99 -2.13; Zr 2.99 1.62 -1.55; Zr -3.00 1.62 -1.55"}, "site at the step's foot": {"energy_over_the_terrace_site_eV": -0.708, "nearest_neighbours_A": "1 Zr at 2.85, 1 Zr at 2.89, 1 Zr at 2.90, 1 Zr at 2.91, 1 Zr at 2.93", "distance_beyond_the_edge's_row_A": 2.45, "height_over_the_edge's_row_A": -0.15, "most_displaced_atom_of_the_slab": "Zr, by 0.13 Å", "adatom's_Hirshfeld_moment_muB": 0.0, "change_in_the_work_function_eV": 0.1, "atoms_around_the_adatom_A": "Al 0.00 0.00 0.00; Zr -0.05 -1.17 -2.60; Zr 1.53 1.53 -1.91; Zr 1.45 -2.49 -0.33; Zr -1.61 1.51 -1.89; Zr -1.55 -2.46 -0.34; Zr 3.13 -1.19 -2.45"}, "saddle along the step's foot": {"energy_over_the_terrace_site_eV": -0.473, "nearest_neighbours_A": "1 Zr at 2.71, 1 Zr at 2.79, 2 Zr at 2.95", "distance_beyond_the_edge's_row_A": 2.45, "height_over_the_edge's_row_A": -0.32, "most_displaced_atom_of_the_slab": "Zr, by 0.51 Å", "adatom's_Hirshfeld_moment_muB": 0.0, "change_in_the_work_function_eV": 0.03, "adatom's_rough_share_of_the_motion_along_the_path": 0.8, "atoms_around_the_adatom_A": "Al 0.00 0.00 0.00; Zr 0.00 1.77 -2.05; Zr 0.00 -2.79 -0.15; Zr -1.54 -1.19 -2.22; Zr 1.54 -1.19 -2.22; Zr -3.07 1.40 -1.56; Zr 3.08 1.40 -1.56; Zr -3.21 -2.49 -0.18; Zr 3.22 -2.49 -0.18"}}, "clean_surface": {"work_function_eV": {"PBEsol": 3.9, "r²SCAN+rVV10": 3.82, "RPBE": 3.65}, "largest_Hirshfeld_moment_of_an_atom_muB": {"PBEsol": 0.0, "r²SCAN+rVV10": 0.97, "RPBE": 0.48}}, "free_atom": {"moment_muB": {"PBEsol": 1.0, "r²SCAN+rVV10": 1.0, "RPBE": 1.0}}, "notes_on_the_results": {"doubts": ["For the terrace site, saddle on the terrace, site at the brink, saddle of the descent by exchange, site at the step's foot, saddle along the step's foot and clean slab, the program warned in RPBE that it couldn't confirm the electronic state as the lowest.", "The clean slab is magnetic in r²SCAN+rVV10 (up to 0.97 μB on an atom) and RPBE (up to 0.48 μB on an atom), but not in PBEsol. That magnetism may be an error of the functional, which its values then carry."]}, "run_times": ["r²SCAN+rVV10 relaxation of a bulk metal in the DFT code (2 atoms): 15 s on 8 vCPUs (AMD EPYC).", "r²SCAN+rVV10 relaxation of a clean slab (108 atoms): 308 s on one H100.", "PBEsol relaxation of a bulk metal in the DFT code (2 atoms): 10 s on 8 vCPUs (AMD EPYC).", "PBEsol relaxation of a clean slab, 2 runs (108 atoms): 24 to 37 s each on one H100.", "search for sites and paths on the learned potential PET-MAD-S v1.6.0 (109 atoms): 1,210 s on 8 vCPUs (AMD EPYC).", "PBEsol single points that steer the search in the DFT code, 8 runs (109 atoms): 14 to 27 s each on one H100.", "search for sites and paths on the learned potential PET-OMAD-S v1.0.0, corrected to the DFT points so far (109 atoms): 598 s on 16 vCPUs (AMD EPYC).", "search for sites and paths on the learned potential PET-OMAD-S v1.0.0, corrected to the DFT points so far, 5 runs (109 atoms): 245 to 737 s each on 8 vCPUs (AMD EPYC).", "PBEsol points that settle a minimum, and its search for lower states, in the DFT code, 3 runs (109 atoms): 38 to 55 s each on one H100.", "PBEsol points that settle a saddle, and its search for lower states, in the DFT code, 4 runs (109 atoms): 48 to 61 s each on one H100.", "PBEsol single point of a clean slab, with the search for lower states, in the DFT code (108 atoms): 32 s on one H100.", "PBEsol states of a free atom in the DFT code (1 atoms): 65 s on 8 vCPUs (AMD EPYC).", "PBEsol single points for the adatom's vibrations in the DFT code, 6 runs (109 atoms): 24 to 34 s each on one H100.", "r²SCAN+rVV10 single point of a clean slab, with the search for lower states, in the DFT code (108 atoms): 64 s on one H100.", "r²SCAN+rVV10 states of a free atom in the DFT code (1 atoms): 222 s on 8 vCPUs (AMD EPYC).", "r²SCAN+rVV10 points that settle a minimum, and its search for lower states, in the DFT code, 3 runs (109 atoms): 110 to 126 s each on one H100.", "r²SCAN+rVV10 points that settle a saddle, and its search for lower states, in the DFT code, 4 runs (109 atoms): 139 to 210 s each on one H100.", "RPBE relaxation of a bulk metal in the DFT code (2 atoms): 9 s on 8 vCPUs (AMD EPYC).", "RPBE relaxation of a clean slab, 2 runs (108 atoms): 90 to 130 s each on one H100.", "RPBE single point of a clean slab, with the search for lower states, in the DFT code (108 atoms): 110 s on one H100.", "RPBE states of a free atom in the DFT code (1 atoms): 41 s on 8 vCPUs (AMD EPYC).", "RPBE points that settle a minimum, and its search for lower states, in the DFT code, 3 runs (109 atoms): 102 to 160 s each on one H100.", "RPBE points that settle a saddle, and its search for lower states, in the DFT code, 5 runs (109 atoms): 106 to 193 s each on one H100.", "RPBE single points that steer the search in the DFT code, 3 runs (109 atoms): 40 to 46 s each on one H100."]}